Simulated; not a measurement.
{"material": "amorphous Ta₀.₇Zr₀.₃O₂.₃₅ on GaN", "family": "amorphous insulators on GaN and silicon carbide", "design": {"channel": "GaN", "host": "Ta", "guest": "Zr", "share": 0.3, "nitrogen": 0}, "what": "one periodic stack of amorphous Ta₀.₇Zr₀.₃O₂.₃₅ and GaN(0001), with two interfaces", "formula": "Ga120Ta22Zr9H18N120O82", "method": "Quenched from the melt with the learned potential PET-MAD, and partly relaxed in r²SCAN with the channel's inner planes held. The barriers use this stack's line-up, HSE06 edges for the channel, and dielectric-dependent PBE0 edges for the vibrating glass. The channel is two mirrored halves, whose backs are capped with hydrogen and face each other across a gap.", "check_against_measurements": {"summary": "Barriers for holes were compared with 18 photoemission values from three groups, mostly of simple oxides on GaN. A change of insulator within one group's values was 0.63 eV off, against 1.03 eV for predicting no change, but among the metal oxides alone it was hardly better than predicting no change. Barriers for electrons failed the same check (1.6 eV off, no better than no change), and oxynitrides, the interface's own dipole and the other properties are unchecked.", "properties": {"barrier for holes": {"bar": "missed, with an error in a change of 0.63 eV, where 0.5 was allowed and predicting no change gives 1.03", "least_change_taken_as_resolved": "0.65 eV"}}, "failed": {"barrier for electrons": "an error in a change of 1.63 eV, against a bar of 0.50 and 1.60 for predicting no change"}}, "known_limit": "Against 12 measured cases on GaN and SiC, ten of this method's conduction edges were within about 0.8 eV, as often high as low. MgO's was about 3 eV too low, and that of an oxide of Al and Ti 1.5 eV too high. So a change in the barrier for electrons between insulators was no better than predicting none.", "caveats": ["By our own rule, a cell is partly crystallised if its cations' strongest Bragg peak is over half a perfect crystal's. Glassy ones have 0.15 to 0.4 of it, and some lie between.", "The hybrid's gaps of these glasses can miss those of real films by about 2 eV either way. Silica's is 9.9 eV against a measured 8.9 (Afanas'ev and Stesmans, 2000), and MgO's barriers on GaN are 2.3 eV for holes and 0.1 for electrons, against a measured 1.2 and 2.8 (Supardan and colleagues, 2019)."], "against_photoemission": "This very pair wasn't compared. In the check's Ta₂O₅ on GaN, the insulator's conduction edge over the channel's valence edge is 0.78 eV above one group's measured value, and the barrier for holes is 0.44 eV above one group's measured value. This design may miss by another amount.", "quench_ps": 13.8, "partly_crystallised": false, "strongest_bragg_peak_of_the_cations": 0.277, "barriers_ev": {"electrons": 1.182, "holes": 1.201}, "r2scan_gap_at_one_k_point_ev": 2.357, "largest_force_left_ev_angstrom": 0.033, "structure_from_learned_potential": {"lattice_angstrom": [[9.567, 5.524, 0.0], [-9.567, 5.524, 0.0], [0.0, 0.0, 45.467]], "sites_fractional": [["Ga", 0.9963, 0.5034, 0.6178], ["Ga", 0.1616, 0.8357, 0.6178], ["Ga", 0.0042, 0.0061, 0.6162], ["Ga", 0.1682, 0.3393, 0.616], ["Ga", 0.3287, 0.6691, 0.6173], ["Ga", 0.332, 0.1739, 0.6152], ["Ga", 0.4998, 0.5066, 0.6154], ["Ga", 0.6685, 0.8416, 0.6179], ["Ga", 0.497, 0.0063, 0.6164], ["Ga", 0.6679, 0.3392, 0.6167], ["Ga", 0.8303, 0.6695, 0.6159], ["Ga", 0.8322, 0.1704, 0.6167], ["N", 0.1619, 0.6685, 0.6031], ["N", 0.3269, 0.0021, 0.6029], ["N", 0.1669, 0.1734, 0.6016], ["N", 0.3331, 0.5071, 0.6021], ["N", 0.4975, 0.8375, 0.6045], ["N", 0.503, 0.3396, 0.6022], ["N", 0.6651, 0.6749, 0.6024], ["N", 0.8369, 0.0069, 0.6033], ["N", 0.6665, 0.1707, 0.6026], ["N", 0.8335, 0.5026, 0.6025], ["N", 0.9973, 0.8359, 0.6028], ["N", 0.9996, 0.3386, 0.6038], ["Ga", 0.1658, 0.6666, 0.5602], ["Ga", 0.3319, 0.9997, 0.56], ["Ga", 0.1667, 0.1674, 0.5594], ["Ga", 0.3333, 0.5011, 0.5597], ["Ga", 0.4997, 0.8335, 0.5607], ["Ga", 0.5009, 0.3342, 0.5596], ["Ga", 0.6665, 0.6681, 0.5599], ["Ga", 0.834, 0.0008, 0.5602], ["Ga", 0.6668, 0.1673, 0.5599], ["Ga", 0.8336, 0.5, 0.5598], ["Ga", 0.0, 0.8336, 0.56], ["Ga", 0.0001, 0.3344, 0.5603], ["N", 0.0, 0.5, 0.5459], ["N", 0.1667, 0.8333, 0.5459], ["N", 0.0, 0.0, 0.5459], ["N", 0.1667, 0.3333, 0.5459], ["N", 0.3333, 0.6667, 0.5459], ["N", 0.3333, 0.1667, 0.5459], ["N", 0.5, 0.5, 0.5459], ["N", 0.6667, 0.8333, 0.5459], ["N", 0.5, 0.0, 0.5459], ["N", 0.6667, 0.3333, 0.5459], ["N", 0.8333, 0.6667, 0.5459], ["N", 0.8333, 0.1667, 0.5459], ["Ga", 0.0, 0.5, 0.5029], ["Ga", 0.1667, 0.8333, 0.5029], ["Ga", 0.0, 0.0, 0.5029], ["Ga", 0.1667, 0.3333, 0.5029], ["Ga", 0.3333, 0.6667, 0.5029], ["Ga", 0.3333, 0.1667, 0.5029], ["Ga", 0.5, 0.5, 0.5029], ["Ga", 0.6667, 0.8333, 0.5029], ["Ga", 0.5, 0.0, 0.5029], ["Ga", 0.6667, 0.3333, 0.5029], ["Ga", 0.8333, 0.6667, 0.5029], ["Ga", 0.8333, 0.1667, 0.5029], ["N", 0.1667, 0.6667, 0.4888], ["N", 0.3333, 1.0, 0.4888], ["N", 0.1667, 0.1667, 0.4888], ["N", 0.3333, 0.5, 0.4888], ["N", 0.5, 0.8333, 0.4888], ["N", 0.5, 0.3333, 0.4888], ["N", 0.6667, 0.6667, 0.4888], ["N", 0.8333, 1.0, 0.4888], ["N", 0.6667, 0.1667, 0.4888], ["N", 0.8333, 0.5, 0.4888], ["N", 0.0, 0.8333, 0.4888], ["N", 1.0, 0.3333, 0.4888], ["Ga", 0.1667, 0.6667, 0.4457], ["Ga", 0.3333, 1.0, 0.4457], ["Ga", 0.1667, 0.1667, 0.4457], ["Ga", 0.3333, 0.5, 0.4457], ["Ga", 0.5, 0.8333, 0.4457], ["Ga", 0.5, 0.3333, 0.4457], ["Ga", 0.6667, 0.6667, 0.4457], ["Ga", 0.8333, 1.0, 0.4457], ["Ga", 0.6667, 0.1667, 0.4457], ["Ga", 0.8333, 0.5, 0.4457], ["Ga", 0.0, 0.8333, 0.4457], ["Ga", 1.0, 0.3333, 0.4457], ["N", 0.0, 0.5, 0.4317], ["N", 0.1667, 0.8333, 0.4317], ["N", 0.0, 0.0, 0.4317], ["N", 0.1667, 0.3333, 0.4317], ["N", 0.3333, 0.6667, 0.4317], ["N", 0.3333, 0.1667, 0.4317], ["N", 0.5, 0.5, 0.4317], ["N", 0.6667, 0.8333, 0.4317], ["N", 0.5, 0.0, 0.4317], ["N", 0.6667, 0.3333, 0.4317], ["N", 0.8333, 0.6667, 0.4317], ["N", 0.8333, 0.1667, 0.4317], ["Ga", 0.0, 0.5, 0.3886], ["Ga", 0.1667, 0.8333, 0.3886], ["Ga", 0.0, 0.0, 0.3886], ["Ga", 0.1667, 0.3333, 0.3886], ["Ga", 0.3333, 0.6667, 0.3886], ["Ga", 0.3333, 0.1667, 0.3886], ["Ga", 0.5, 0.5, 0.3886], ["Ga", 0.6667, 0.8333, 0.3886], ["Ga", 0.5, 0.0, 0.3886], ["Ga", 0.6667, 0.3333, 0.3886], ["Ga", 0.8333, 0.6667, 0.3886], ["Ga", 0.8333, 0.1667, 0.3886], ["N", 0.1667, 0.6667, 0.3745], ["N", 0.3333, 1.0, 0.3745], ["N", 0.1667, 0.1667, 0.3745], ["N", 0.3333, 0.5, 0.3745], ["N", 0.5, 0.8333, 0.3745], ["N", 0.5, 0.3333, 0.3745], ["N", 0.6667, 0.6667, 0.3745], ["N", 0.8333, 1.0, 0.3745], ["N", 0.6667, 0.1667, 0.3745], ["N", 0.8333, 0.5, 0.3745], ["N", 0.0, 0.8333, 0.3745], ["N", 1.0, 0.3333, 0.3745], ["H", 0.3333, 1.0, 0.3521], ["H", 0.1667, 0.1667, 0.3521], ["H", 0.3333, 0.5, 0.3521], ["H", 0.5, 0.8333, 0.3521], ["H", 0.6667, 0.6667, 0.3521], ["H", 0.6667, 0.1667, 0.3521], ["H", 0.8333, 0.5, 0.3521], ["H", 0.0, 0.8333, 0.3521], ["H", 1.0, 0.3333, 0.3521], ["Ga", 0.9993, 0.4918, 0.0029], ["Ga", 0.172, 0.8315, 0.999], ["Ga", 0.9986, 0.9888, 0.9988], ["Ga", 0.1638, 0.3279, 1.0], ["Ga", 0.3312, 0.6612, 0.9991], ["Ga", 0.3364, 0.1639, 0.001], ["Ga", 0.5024, 0.4947, 0.0014], ["Ga", 0.664, 0.8271, 0.0007], ["Ga", 0.5019, 0.9956, 0.002], ["Ga", 0.6689, 0.3244, 0.9982], ["Ga", 0.8346, 0.658, 0.9994], ["Ga", 0.8324, 0.1593, 0.0005], ["N", 0.1676, 0.6629, 0.0139], ["N", 0.335, 0.9976, 0.0152], ["N", 0.1651, 0.1606, 0.0126], ["N", 0.333, 0.4949, 0.0138], ["N", 0.4962, 0.8258, 0.0146], ["N", 0.5046, 0.3299, 0.0138], ["N", 0.6697, 0.6626, 0.0141], ["N", 0.8339, 0.9914, 0.0136], ["N", 0.6677, 0.1617, 0.0151], ["N", 0.8317, 0.4914, 0.0148], ["N", 0.0021, 0.8254, 0.0136], ["N", 0.9981, 0.3242, 0.0153], ["Ga", 0.1675, 0.6672, 0.0569], ["Ga", 0.3334, 0.9995, 0.0574], ["Ga", 0.1662, 0.1657, 0.0565], ["Ga", 0.3332, 0.4997, 0.0568], ["Ga", 0.4992, 0.8322, 0.0573], ["Ga", 0.5015, 0.3329, 0.0569], ["Ga", 0.6677, 0.6664, 0.057], ["Ga", 0.8337, 0.9989, 0.0567], ["Ga", 0.6671, 0.1669, 0.0573], ["Ga", 0.8324, 0.4986, 0.0571], ["Ga", 0.0005, 0.832, 0.0565], ["Ga", 0.9995, 0.3317, 0.0576], ["N", 0.0, 0.5, 0.0712], ["N", 0.1667, 0.8333, 0.0712], ["N", 0.0, 0.0, 0.0712], ["N", 0.1667, 0.3333, 0.0712], ["N", 0.3333, 0.6667, 0.0712], ["N", 0.3333, 0.1667, 0.0712], ["N", 0.5, 0.5, 0.0712], ["N", 0.6667, 0.8333, 0.0712], ["N", 0.5, 0.0, 0.0712], ["N", 0.6667, 0.3333, 0.0712], ["N", 0.8333, 0.6667, 0.0712], ["N", 0.8333, 0.1667, 0.0712], ["Ga", 0.0, 0.5, 0.1142], ["Ga", 0.1667, 0.8333, 0.1142], ["Ga", 0.0, 0.0, 0.1142], ["Ga", 0.1667, 0.3333, 0.1142], ["Ga", 0.3333, 0.6667, 0.1142], ["Ga", 0.3333, 0.1667, 0.1142], ["Ga", 0.5, 0.5, 0.1142], ["Ga", 0.6667, 0.8333, 0.1142], ["Ga", 0.5, 0.0, 0.1142], ["Ga", 0.6667, 0.3333, 0.1142], ["Ga", 0.8333, 0.6667, 0.1142], ["Ga", 0.8333, 0.1667, 0.1142], ["N", 0.1667, 0.6667, 0.1283], ["N", 0.3333, 1.0, 0.1283], ["N", 0.1667, 0.1667, 0.1283], ["N", 0.3333, 0.5, 0.1283], ["N", 0.5, 0.8333, 0.1283], ["N", 0.5, 0.3333, 0.1283], ["N", 0.6667, 0.6667, 0.1283], ["N", 0.8333, 1.0, 0.1283], ["N", 0.6667, 0.1667, 0.1283], ["N", 0.8333, 0.5, 0.1283], ["N", 0.0, 0.8333, 0.1283], ["N", 1.0, 0.3333, 0.1283], ["Ga", 0.1667, 0.6667, 0.1714], ["Ga", 0.3333, 1.0, 0.1714], ["Ga", 0.1667, 0.1667, 0.1714], ["Ga", 0.3333, 0.5, 0.1714], ["Ga", 0.5, 0.8333, 0.1714], ["Ga", 0.5, 0.3333, 0.1714], ["Ga", 0.6667, 0.6667, 0.1714], ["Ga", 0.8333, 1.0, 0.1714], ["Ga", 0.6667, 0.1667, 0.1714], ["Ga", 0.8333, 0.5, 0.1714], ["Ga", 0.0, 0.8333, 0.1714], ["Ga", 1.0, 0.3333, 0.1714], ["N", 0.0, 0.5, 0.1854], ["N", 0.1667, 0.8333, 0.1854], ["N", 0.0, 0.0, 0.1854], ["N", 0.1667, 0.3333, 0.1854], ["N", 0.3333, 0.6667, 0.1854], ["N", 0.3333, 0.1667, 0.1854], ["N", 0.5, 0.5, 0.1854], ["N", 0.6667, 0.8333, 0.1854], ["N", 0.5, 0.0, 0.1854], ["N", 0.6667, 0.3333, 0.1854], ["N", 0.8333, 0.6667, 0.1854], ["N", 0.8333, 0.1667, 0.1854], ["Ga", 0.0, 0.5, 0.2285], ["Ga", 0.1667, 0.8333, 0.2285], ["Ga", 0.0, 0.0, 0.2285], ["Ga", 0.1667, 0.3333, 0.2285], ["Ga", 0.3333, 0.6667, 0.2285], ["Ga", 0.3333, 0.1667, 0.2285], ["Ga", 0.5, 0.5, 0.2285], ["Ga", 0.6667, 0.8333, 0.2285], ["Ga", 0.5, 0.0, 0.2285], ["Ga", 0.6667, 0.3333, 0.2285], ["Ga", 0.8333, 0.6667, 0.2285], ["Ga", 0.8333, 0.1667, 0.2285], ["N", 0.1667, 0.6667, 0.2426], ["N", 0.3333, 1.0, 0.2426], ["N", 0.1667, 0.1667, 0.2426], ["N", 0.3333, 0.5, 0.2426], ["N", 0.5, 0.8333, 0.2426], ["N", 0.5, 0.3333, 0.2426], ["N", 0.6667, 0.6667, 0.2426], ["N", 0.8333, 1.0, 0.2426], ["N", 0.6667, 0.1667, 0.2426], ["N", 0.8333, 0.5, 0.2426], ["N", 0.0, 0.8333, 0.2426], ["N", 1.0, 0.3333, 0.2426], ["H", 0.3333, 1.0, 0.265], ["H", 0.1667, 0.1667, 0.265], ["H", 0.3333, 0.5, 0.265], ["H", 0.5, 0.8333, 0.265], ["H", 0.6667, 0.6667, 0.265], ["H", 0.6667, 0.1667, 0.265], ["H", 0.8333, 0.5, 0.265], ["H", 0.0, 0.8333, 0.265], ["H", 1.0, 0.3333, 0.265], ["O", 0.9089, 0.0696, 0.7023], ["O", 0.3562, 0.5003, 0.7128], ["O", 0.6801, 0.0017, 0.7761], ["O", 0.1939, 0.3541, 0.6558], ["O", 0.1576, 0.1625, 0.9227], ["O", 0.6141, 0.6737, 0.9054], ["O", 0.4401, 0.7551, 0.7555], ["Ta", 0.4979, 0.6336, 0.9388], ["O", 0.6374, 0.2174, 0.7051], ["Ta", 0.8259, 0.3232, 0.6827], ["O", 0.6383, 0.9656, 0.7174], ["O", 0.0495, 0.5556, 0.9128], ["Ta", 0.1492, 0.4796, 0.9347], ["O", 0.1988, 0.4963, 0.7663], ["O", 0.3193, 0.634, 0.9567], ["O", 0.6087, 0.6913, 0.6998], ["O", 0.2252, 0.89, 0.7739], ["Ta", 0.0433, 0.9503, 0.9205], ["O", 0.4825, 0.4923, 0.8425], ["Zr", 0.6216, 0.5028, 0.8736], ["O", 0.0705, 0.7343, 0.7189], ["O", 0.9473, 0.4803, 0.8018], ["O", 0.3065, 0.7826, 0.713], ["Ta", 0.1539, 0.1585, 0.825], ["O", 0.2428, 0.0535, 0.8164], ["Ta", 0.7131, 0.8616, 0.8796], ["O", 0.4982, 0.4953, 0.9602], ["O", 0.5132, 0.0051, 0.9614], ["O", 0.871, 0.2842, 0.7189], ["O", 0.514, 0.0971, 0.9123], ["Ta", 0.387, 0.0438, 0.7945], ["O", 0.9921, 0.944, 0.9592], ["O", 0.7396, 0.7249, 0.8568], ["O", 0.4888, 0.0529, 0.6546], ["O", 0.2329, 0.9979, 0.9085], ["O", 0.1002, 0.9595, 0.7308], ["O", 0.5341, 0.5965, 0.7765], ["O", 0.497, 0.3572, 0.6983], ["O", 0.788, 0.0261, 0.8562], ["O", 0.0394, 0.2571, 0.8365], ["Zr", 0.9116, 0.2749, 0.8705], ["Ta", 0.4798, 0.1798, 0.6799], ["O", 0.2839, 0.6573, 0.6573], ["O", 0.0072, 0.4828, 0.9625], ["O", 0.4536, 0.3709, 0.8992], ["O", 0.09, 0.3413, 0.8987], ["O", 0.6965, 0.3104, 0.9579], ["Ta", 0.2606, 0.3101, 0.8991], ["O", 0.9745, 0.0001, 0.8157], ["O", 0.0062, 0.773, 0.9062], ["O", 0.7158, 0.833, 0.8057], ["O", 0.1278, 0.5271, 0.7103], ["O", 0.4222, 0.9279, 0.8196], ["Ta", 0.2518, 0.908, 0.733], ["Zr", 0.4922, 0.4372, 0.8038], ["O", 0.8999, 0.9438, 0.8972], ["Zr", 0.8269, 0.073, 0.8102], ["Ta", 0.9122, 0.7519, 0.7341], ["O", 0.3248, 0.5122, 0.9127], ["Ta", 0.3311, 0.3707, 0.6819], ["O", 0.2064, 0.2131, 0.7049], ["O", 0.9785, 0.4987, 0.6623], ["O", 0.6627, 0.9511, 0.9109], ["O", 0.0561, 0.024, 0.6551], ["O", 0.3363, 0.0493, 0.7041], ["O", 0.9733, 0.7166, 0.8431], ["Ta", 0.7258, 0.8857, 0.6968], ["O", 0.8325, 0.2004, 0.6575], ["O", 0.8055, 0.1271, 0.9611], ["O", 0.2244, 0.8621, 0.96], ["O", 0.955, 0.2255, 0.7831], ["O", 0.8031, 0.2591, 0.9073], ["O", 0.2659, 0.5984, 0.8237], ["O", 0.4558, 0.0479, 0.7543], ["O", 0.8059, 0.5302, 0.8947], ["O", 0.662, 0.3821, 0.8473], ["Ta", 0.0521, 0.0375, 0.6954], ["O", 0.1445, 0.3455, 0.9599], ["O", 0.2201, 0.2093, 0.8636], ["O", 0.7653, 0.8259, 0.7432], ["O", 0.487, 0.5044, 0.6557], ["O", 0.6104, 0.7861, 0.9619], ["Zr", 0.0824, 0.4109, 0.8023], ["O", 0.8301, 0.618, 0.9603], ["Ta", 0.0065, 0.6435, 0.8779], ["Zr", 0.8451, 0.482, 0.9369], ["O", 0.2155, 0.7439, 0.8699], ["O", 0.888, 0.8342, 0.6969], ["O", 0.9707, 0.4658, 0.8591], ["O", 0.6946, 0.8908, 0.6569], ["O", 0.7861, 0.572, 0.7215], ["Ta", 0.7555, 0.3733, 0.8109], ["O", 0.7941, 0.6353, 0.6542], ["O", 0.3634, 0.1664, 0.9609], ["O", 0.5123, 0.7868, 0.8624], ["O", 0.7807, 0.2264, 0.8298], ["O", 0.6744, 0.3427, 0.6586], ["Ta", 0.2903, 0.5987, 0.7341], ["O", 0.3547, 0.2162, 0.6552], ["O", 0.1406, 0.8027, 0.6579], ["O", 0.7202, 0.5389, 0.8035], ["O", 0.4919, 0.2435, 0.7996], ["Ta", 0.6195, 0.7928, 0.7688], ["Zr", 0.6907, 0.1439, 0.7432], ["Ta", 0.1548, 0.6684, 0.6811], ["O", 0.7123, 0.2803, 0.7744], ["Ta", 0.3592, 0.025, 0.9389], ["O", 0.9278, 0.7593, 0.7748], ["Zr", 0.8518, 0.7506, 0.8155], ["Ta", 0.6748, 0.1034, 0.9321], ["O", 0.2629, 0.3106, 0.8007], ["Zr", 0.6624, 0.5554, 0.6855], ["Ta", 0.3527, 0.7616, 0.8441]]}, "structure_after_r2scan": {"lattice_angstrom": [[9.567, 5.524, 0.0], [-9.567, 5.524, 0.0], [0.0, 0.0, 45.467]], "sites_fractional": [["Ga", 0.9984, 0.5044, 0.6175], ["Ga", 0.1628, 0.836, 0.6174], ["Ga", 0.0056, 0.0063, 0.6168], ["Ga", 0.17, 0.3392, 0.6165], ["Ga", 0.3308, 0.6708, 0.6172], ["Ga", 0.3344, 0.1736, 0.6166], ["Ga", 0.5008, 0.5063, 0.6161], ["Ga", 0.6695, 0.842, 0.6187], ["Ga", 0.4993, 0.0074, 0.6167], ["Ga", 0.6691, 0.3397, 0.6175], ["Ga", 0.8315, 0.6698, 0.6162], ["Ga", 0.8344, 0.1712, 0.6164], ["N", 0.1636, 0.6691, 0.6028], ["N", 0.3294, 0.0031, 0.6032], ["N", 0.1695, 0.1734, 0.6022], ["N", 0.3347, 0.5074, 0.6026], ["N", 0.5002, 0.8391, 0.6045], ["N", 0.5042, 0.3397, 0.6027], ["N", 0.6657, 0.6751, 0.603], ["N", 0.8375, 0.0063, 0.6037], ["N", 0.6687, 0.1724, 0.6028], ["N", 0.8343, 0.5029, 0.6026], ["N", 0.9982, 0.8367, 0.6029], ["N", 0.0022, 0.3393, 0.6037], ["Ga", 0.166, 0.6668, 0.5601], ["Ga", 0.3323, 0.0001, 0.5602], ["Ga", 0.1672, 0.1675, 0.5598], ["Ga", 0.3336, 0.5011, 0.5599], ["Ga", 0.5002, 0.8339, 0.5607], ["Ga", 0.501, 0.3342, 0.56], ["Ga", 0.6664, 0.6681, 0.5602], ["Ga", 0.834, 0.0005, 0.5604], ["Ga", 0.667, 0.1678, 0.56], ["Ga", 0.8335, 0.5, 0.56], ["Ga", 0.9999, 0.8337, 0.5601], ["Ga", 0.0006, 0.3346, 0.5603], ["N", 0.0, 0.5, 0.5459], ["N", 0.1667, 0.8333, 0.5459], ["N", 0.0, 0.0, 0.5459], ["N", 0.1667, 0.3333, 0.5459], ["N", 0.3333, 0.6667, 0.5459], ["N", 0.3333, 0.1667, 0.5459], ["N", 0.5, 0.5, 0.5459], ["N", 0.6667, 0.8333, 0.5459], ["N", 0.5, 0.0, 0.5459], ["N", 0.6667, 0.3333, 0.5459], ["N", 0.8333, 0.6667, 0.5459], ["N", 0.8333, 0.1667, 0.5459], ["Ga", 0.0, 0.5, 0.5029], ["Ga", 0.1667, 0.8333, 0.5029], ["Ga", 0.0, 0.0, 0.5029], ["Ga", 0.1667, 0.3333, 0.5029], ["Ga", 0.3333, 0.6667, 0.5029], ["Ga", 0.3333, 0.1667, 0.5029], ["Ga", 0.5, 0.5, 0.5029], ["Ga", 0.6667, 0.8333, 0.5029], ["Ga", 0.5, 0.0, 0.5029], ["Ga", 0.6667, 0.3333, 0.5029], ["Ga", 0.8333, 0.6667, 0.5029], ["Ga", 0.8333, 0.1667, 0.5029], ["N", 0.1667, 0.6667, 0.4888], ["N", 0.3333, 1.0, 0.4888], ["N", 0.1667, 0.1667, 0.4888], ["N", 0.3333, 0.5, 0.4888], ["N", 0.5, 0.8333, 0.4888], ["N", 0.5, 0.3333, 0.4888], ["N", 0.6667, 0.6667, 0.4888], ["N", 0.8333, 1.0, 0.4888], ["N", 0.6667, 0.1667, 0.4888], ["N", 0.8333, 0.5, 0.4888], ["N", 0.0, 0.8333, 0.4888], ["N", 1.0, 0.3333, 0.4888], ["Ga", 0.1667, 0.6667, 0.4457], ["Ga", 0.3333, 1.0, 0.4457], ["Ga", 0.1667, 0.1667, 0.4457], ["Ga", 0.3333, 0.5, 0.4457], ["Ga", 0.5, 0.8333, 0.4457], ["Ga", 0.5, 0.3333, 0.4457], ["Ga", 0.6667, 0.6667, 0.4457], ["Ga", 0.8333, 1.0, 0.4457], ["Ga", 0.6667, 0.1667, 0.4457], ["Ga", 0.8333, 0.5, 0.4457], ["Ga", 0.0, 0.8333, 0.4457], ["Ga", 1.0, 0.3333, 0.4457], ["N", 0.0, 0.5, 0.4317], ["N", 0.1667, 0.8333, 0.4317], ["N", 0.0, 0.0, 0.4317], ["N", 0.1667, 0.3333, 0.4317], ["N", 0.3333, 0.6667, 0.4317], ["N", 0.3333, 0.1667, 0.4317], ["N", 0.5, 0.5, 0.4317], ["N", 0.6667, 0.8333, 0.4317], ["N", 0.5, 0.0, 0.4317], ["N", 0.6667, 0.3333, 0.4317], ["N", 0.8333, 0.6667, 0.4317], ["N", 0.8333, 0.1667, 0.4317], ["Ga", 0.0, 0.5, 0.3886], ["Ga", 0.1667, 0.8333, 0.3886], ["Ga", 0.0, 0.0, 0.3886], ["Ga", 0.1667, 0.3333, 0.3886], ["Ga", 0.3333, 0.6667, 0.3886], ["Ga", 0.3333, 0.1667, 0.3886], ["Ga", 0.5, 0.5, 0.3886], ["Ga", 0.6667, 0.8333, 0.3886], ["Ga", 0.5, 0.0, 0.3886], ["Ga", 0.6667, 0.3333, 0.3886], ["Ga", 0.8333, 0.6667, 0.3886], ["Ga", 0.8333, 0.1667, 0.3886], ["N", 0.1667, 0.6667, 0.3745], ["N", 0.3333, 1.0, 0.3745], ["N", 0.1667, 0.1667, 0.3745], ["N", 0.3333, 0.5, 0.3745], ["N", 0.5, 0.8333, 0.3745], ["N", 0.5, 0.3333, 0.3745], ["N", 0.6667, 0.6667, 0.3745], ["N", 0.8333, 1.0, 0.3745], ["N", 0.6667, 0.1667, 0.3745], ["N", 0.8333, 0.5, 0.3745], ["N", 0.0, 0.8333, 0.3745], ["N", 1.0, 0.3333, 0.3745], ["H", 0.3333, 1.0, 0.3521], ["H", 0.1667, 0.1667, 0.3521], ["H", 0.3333, 0.5, 0.3521], ["H", 0.5, 0.8333, 0.3521], ["H", 0.6667, 0.6667, 0.3521], ["H", 0.6667, 0.1667, 0.3521], ["H", 0.8333, 0.5, 0.3521], ["H", 0.0, 0.8333, 0.3521], ["H", 1.0, 0.3333, 0.3521], ["Ga", 0.9978, 0.4923, 0.0025], ["Ga", 0.1713, 0.8316, 0.999], ["Ga", 0.9979, 0.9892, 0.9988], ["Ga", 0.1619, 0.3285, 0.9992], ["Ga", 0.3298, 0.6614, 0.999], ["Ga", 0.3349, 0.1642, 0.0011], ["Ga", 0.5011, 0.495, 0.001], ["Ga", 0.6623, 0.8265, 0.0005], ["Ga", 0.5005, 0.9963, 0.0019], ["Ga", 0.6684, 0.3249, 0.9981], ["Ga", 0.8336, 0.6588, 0.9994], ["Ga", 0.8306, 0.1591, 0.0], ["N", 0.1665, 0.6627, 0.0138], ["N", 0.3342, 0.9981, 0.0152], ["N", 0.1639, 0.1617, 0.0124], ["N", 0.3316, 0.495, 0.0134], ["N", 0.4951, 0.8263, 0.0144], ["N", 0.5038, 0.3303, 0.0136], ["N", 0.6682, 0.6624, 0.014], ["N", 0.8326, 0.9915, 0.0133], ["N", 0.6669, 0.1621, 0.015], ["N", 0.8309, 0.4919, 0.0147], ["N", 0.0015, 0.826, 0.0135], ["N", 0.9967, 0.3245, 0.0149], ["Ga", 0.1673, 0.667, 0.0569], ["Ga", 0.3333, 0.9996, 0.0574], ["Ga", 0.1659, 0.166, 0.0564], ["Ga", 0.3328, 0.4996, 0.0567], ["Ga", 0.499, 0.8323, 0.0572], ["Ga", 0.5015, 0.333, 0.0568], ["Ga", 0.6675, 0.6664, 0.0569], ["Ga", 0.8335, 0.999, 0.0566], ["Ga", 0.667, 0.167, 0.0572], ["Ga", 0.8323, 0.4987, 0.057], ["Ga", 0.0003, 0.8321, 0.0565], ["Ga", 0.9993, 0.3317, 0.0573], ["N", 0.0, 0.5, 0.0712], ["N", 0.1667, 0.8333, 0.0712], ["N", 0.0, 0.0, 0.0712], ["N", 0.1667, 0.3333, 0.0712], ["N", 0.3333, 0.6667, 0.0712], ["N", 0.3333, 0.1667, 0.0712], ["N", 0.5, 0.5, 0.0712], ["N", 0.6667, 0.8333, 0.0712], ["N", 0.5, 0.0, 0.0712], ["N", 0.6667, 0.3333, 0.0712], ["N", 0.8333, 0.6667, 0.0712], ["N", 0.8333, 0.1667, 0.0712], ["Ga", 0.0, 0.5, 0.1142], ["Ga", 0.1667, 0.8333, 0.1142], ["Ga", 0.0, 0.0, 0.1142], ["Ga", 0.1667, 0.3333, 0.1142], ["Ga", 0.3333, 0.6667, 0.1142], ["Ga", 0.3333, 0.1667, 0.1142], ["Ga", 0.5, 0.5, 0.1142], ["Ga", 0.6667, 0.8333, 0.1142], ["Ga", 0.5, 0.0, 0.1142], ["Ga", 0.6667, 0.3333, 0.1142], ["Ga", 0.8333, 0.6667, 0.1142], ["Ga", 0.8333, 0.1667, 0.1142], ["N", 0.1667, 0.6667, 0.1283], ["N", 0.3333, 1.0, 0.1283], ["N", 0.1667, 0.1667, 0.1283], ["N", 0.3333, 0.5, 0.1283], ["N", 0.5, 0.8333, 0.1283], ["N", 0.5, 0.3333, 0.1283], ["N", 0.6667, 0.6667, 0.1283], ["N", 0.8333, 1.0, 0.1283], ["N", 0.6667, 0.1667, 0.1283], ["N", 0.8333, 0.5, 0.1283], ["N", 0.0, 0.8333, 0.1283], ["N", 1.0, 0.3333, 0.1283], ["Ga", 0.1667, 0.6667, 0.1714], ["Ga", 0.3333, 1.0, 0.1714], ["Ga", 0.1667, 0.1667, 0.1714], ["Ga", 0.3333, 0.5, 0.1714], ["Ga", 0.5, 0.8333, 0.1714], ["Ga", 0.5, 0.3333, 0.1714], ["Ga", 0.6667, 0.6667, 0.1714], ["Ga", 0.8333, 1.0, 0.1714], ["Ga", 0.6667, 0.1667, 0.1714], ["Ga", 0.8333, 0.5, 0.1714], ["Ga", 0.0, 0.8333, 0.1714], ["Ga", 1.0, 0.3333, 0.1714], ["N", 0.0, 0.5, 0.1854], ["N", 0.1667, 0.8333, 0.1854], ["N", 0.0, 0.0, 0.1854], ["N", 0.1667, 0.3333, 0.1854], ["N", 0.3333, 0.6667, 0.1854], ["N", 0.3333, 0.1667, 0.1854], ["N", 0.5, 0.5, 0.1854], ["N", 0.6667, 0.8333, 0.1854], ["N", 0.5, 0.0, 0.1854], ["N", 0.6667, 0.3333, 0.1854], ["N", 0.8333, 0.6667, 0.1854], ["N", 0.8333, 0.1667, 0.1854], ["Ga", 0.0, 0.5, 0.2285], ["Ga", 0.1667, 0.8333, 0.2285], ["Ga", 0.0, 0.0, 0.2285], ["Ga", 0.1667, 0.3333, 0.2285], ["Ga", 0.3333, 0.6667, 0.2285], ["Ga", 0.3333, 0.1667, 0.2285], ["Ga", 0.5, 0.5, 0.2285], ["Ga", 0.6667, 0.8333, 0.2285], ["Ga", 0.5, 0.0, 0.2285], ["Ga", 0.6667, 0.3333, 0.2285], ["Ga", 0.8333, 0.6667, 0.2285], ["Ga", 0.8333, 0.1667, 0.2285], ["N", 0.1667, 0.6667, 0.2426], ["N", 0.3333, 1.0, 0.2426], ["N", 0.1667, 0.1667, 0.2426], ["N", 0.3333, 0.5, 0.2426], ["N", 0.5, 0.8333, 0.2426], ["N", 0.5, 0.3333, 0.2426], ["N", 0.6667, 0.6667, 0.2426], ["N", 0.8333, 1.0, 0.2426], ["N", 0.6667, 0.1667, 0.2426], ["N", 0.8333, 0.5, 0.2426], ["N", 0.0, 0.8333, 0.2426], ["N", 1.0, 0.3333, 0.2426], ["H", 0.3333, 1.0, 0.265], ["H", 0.1667, 0.1667, 0.265], ["H", 0.3333, 0.5, 0.265], ["H", 0.5, 0.8333, 0.265], ["H", 0.6667, 0.6667, 0.265], ["H", 0.6667, 0.1667, 0.265], ["H", 0.8333, 0.5, 0.265], ["H", 0.0, 0.8333, 0.265], ["H", 1.0, 0.3333, 0.265], ["O", 0.9064, 0.0652, 0.7047], ["O", 0.3536, 0.4926, 0.7135], ["O", 0.6584, 0.0026, 0.7789], ["O", 0.1982, 0.3505, 0.6564], ["O", 0.149, 0.1643, 0.9201], ["O", 0.6064, 0.6751, 0.9048], ["O", 0.424, 0.7492, 0.7563], ["Ta", 0.4907, 0.6332, 0.9387], ["O", 0.6513, 0.2039, 0.7053], ["Ta", 0.8341, 0.3249, 0.6818], ["O", 0.6436, 0.9425, 0.7253], ["O", 0.0423, 0.5572, 0.9121], ["Ta", 0.1425, 0.4804, 0.9338], ["O", 0.1755, 0.4904, 0.7645], ["O", 0.3142, 0.6338, 0.9564], ["O", 0.6113, 0.682, 0.7011], ["O", 0.2203, 0.8697, 0.7751], ["Ta", 0.0357, 0.9522, 0.9198], ["O", 0.4734, 0.4883, 0.8401], ["Zr", 0.6127, 0.5054, 0.8722], ["O", 0.0666, 0.7297, 0.7181], ["O", 0.9184, 0.4747, 0.7997], ["O", 0.3041, 0.7797, 0.713], ["Ta", 0.1457, 0.163, 0.8218], ["O", 0.2336, 0.0583, 0.8123], ["Ta", 0.7001, 0.8591, 0.8791], ["O", 0.4923, 0.4951, 0.9598], ["O", 0.5096, 0.0076, 0.9614], ["O", 0.8976, 0.3037, 0.7175], ["O", 0.5087, 0.1011, 0.9125], ["Ta", 0.3791, 0.0408, 0.7941], ["O", 0.9912, 0.9483, 0.9589], ["O", 0.7248, 0.7249, 0.8552], ["O", 0.4971, 0.0538, 0.6552], ["O", 0.2264, 0.9994, 0.9086], ["O", 0.0983, 0.9546, 0.7323], ["O", 0.5318, 0.6097, 0.7754], ["O", 0.4988, 0.3487, 0.6999], ["O", 0.7778, 0.0265, 0.8558], ["O", 0.0213, 0.255, 0.8313], ["Zr", 0.8998, 0.2771, 0.8689], ["Ta", 0.4863, 0.1727, 0.6825], ["O", 0.2909, 0.6648, 0.657], ["O", 0.0025, 0.485, 0.962], ["O", 0.4442, 0.3729, 0.8972], ["O", 0.0829, 0.3454, 0.8969], ["O", 0.6944, 0.3133, 0.9576], ["Ta", 0.2514, 0.3126, 0.8966], ["O", 0.967, 0.0043, 0.8133], ["O", 0.0026, 0.7754, 0.9058], ["O", 0.7124, 0.8391, 0.8029], ["O", 0.1301, 0.5261, 0.7078], ["O", 0.4116, 0.9239, 0.8197], ["Ta", 0.2485, 0.9034, 0.7344], ["Zr", 0.4783, 0.4434, 0.8001], ["O", 0.8864, 0.9378, 0.897], ["Zr", 0.8146, 0.0682, 0.8103], ["Ta", 0.91, 0.7449, 0.7348], ["O", 0.3176, 0.5129, 0.912], ["Ta", 0.332, 0.3624, 0.6827], ["O", 0.2069, 0.2082, 0.7064], ["O", 0.9826, 0.5013, 0.661], ["O", 0.6516, 0.95, 0.9107], ["O", 0.0512, 0.0268, 0.656], ["O", 0.332, 0.0386, 0.703], ["O", 0.9584, 0.7186, 0.8428], ["Ta", 0.7273, 0.875, 0.6981], ["O", 0.8403, 0.2001, 0.6572], ["O", 0.8004, 0.1285, 0.9607], ["O", 0.2213, 0.8601, 0.96], ["O", 0.9128, 0.2202, 0.7779], ["O", 0.7974, 0.2598, 0.9063], ["O", 0.2409, 0.591, 0.8223], ["O", 0.4307, 0.0557, 0.7541], ["O", 0.7987, 0.5342, 0.8942], ["O", 0.6585, 0.3826, 0.8483], ["Ta", 0.0505, 0.0347, 0.6964], ["O", 0.1389, 0.3468, 0.9592], ["O", 0.208, 0.2143, 0.8606], ["O", 0.7722, 0.8207, 0.7442], ["O", 0.4899, 0.4988, 0.6567], ["O", 0.6058, 0.784, 0.9618], ["Zr", 0.057, 0.4162, 0.8003], ["O", 0.828, 0.6214, 0.9601], ["Ta", 0.9971, 0.6459, 0.8767], ["Zr", 0.8406, 0.4855, 0.9363], ["O", 0.2052, 0.744, 0.8686], ["O", 0.8893, 0.8318, 0.6972], ["O", 0.9658, 0.4686, 0.8579], ["O", 0.6912, 0.8857, 0.6585], ["O", 0.7851, 0.5653, 0.7219], ["Ta", 0.7226, 0.3599, 0.8099], ["O", 0.7972, 0.6387, 0.6547], ["O", 0.3539, 0.1644, 0.9608], ["O", 0.4993, 0.7821, 0.8619], ["O", 0.7663, 0.226, 0.8288], ["O", 0.6798, 0.3473, 0.6599], ["Ta", 0.2835, 0.5925, 0.7335], ["O", 0.3608, 0.2115, 0.6566], ["O", 0.1396, 0.8047, 0.6574], ["O", 0.7034, 0.5341, 0.803], ["O", 0.4962, 0.2469, 0.8017], ["Ta", 0.6155, 0.8093, 0.7651], ["Zr", 0.7408, 0.1647, 0.7458], ["Ta", 0.1591, 0.6738, 0.6805], ["O", 0.6981, 0.2784, 0.7707], ["Ta", 0.3519, 0.0243, 0.9388], ["O", 0.9287, 0.7485, 0.7754], ["Zr", 0.8358, 0.7448, 0.8135], ["Ta", 0.669, 0.1054, 0.9317], ["O", 0.2539, 0.3114, 0.797], ["Zr", 0.6647, 0.5452, 0.6853], ["Ta", 0.3395, 0.7552, 0.8428]]}, "definitions": "The barrier for holes is the channel's valence edge less the insulator's, and that for electrons is the insulator's conduction edge less the channel's. By our own rule, the glass's valence edge passes over one filled level for every 20 anions, which in oxides usually puts it 0.2 to 0.7 eV under the highest, and with nitrogen can put it further. Its conduction edge passes over up to as many empty levels that are spread over fewer than ten atoms.", "run_times": ["r²SCAN and HSE06 on the channel's crystal (4 atoms): 11 s on 16 vCPUs (Intel Xeon).", "melt, quench and vibrations of the glass with PET-MAD, 6 runs (97 atoms): 1,960 to 2,048 s each on 4 vCPUs (AMD EPYC).", "r²SCAN relaxation of the glass in the DFT code, 6 runs (97 atoms): 258 to 1,275 s each on 16 vCPUs (AMD EPYC, Intel Xeon).", "levels of the glass in the DFT code, once with HSE06 and twice with dielectric-dependent PBE0, 6 runs (97 atoms): 197 to 772 s each on 16 vCPUs (AMD EPYC, Intel Xeon).", "melt and quench of the insulator on the channel with PET-MAD, 10 runs (281 atoms): 1,054 to 2,757 s each on 16 vCPUs (AMD EPYC, Intel Xeon).", "r²SCAN relaxation of the stack in the DFT code, 10 runs (371 atoms): 693 to 1,557 s each on 16 vCPUs (Intel Xeon)."]}